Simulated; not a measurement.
{"formula": "Tl2NiIrO6", "space_group": "C2/m", "property": "band gap", "method": {"name": "HSE06, without phonons or spin–orbit coupling", "program": "dft", "known_error": "In our tests on 44 magnetic insulators of 3d metals, HSE06 missed the measured gap, mostly an edge of absorption, by 0.7 eV on average, and was usually too wide."}, "notes": ["Whether the gap is direct is judged in the zone of the magnetic cell, which is twice as large as the crystal's primitive cell and folds its bands.", "Spin–orbit coupling, which is left out, may narrow or close this gap.", "In our tests on 202 insulators with thallium, it took 0.15 eV off the gap in the median, and up to 1.0.", "HSE06 with spin–orbit coupling isn't set up here for magnets.", "An atomic sphere holds only a third to three quarters of a 4d or 5d ion's spin.", "The remaining notes are on the crystal's structure and ground state.", "A non-collinear magnetic order, of which none was calculated, may be lower.", "The magnetic orders were compared without spin–orbit coupling, which is strong on Ir, and can change which is lowest.", "r²SCAN+U can choose the wrong magnetic order, or give one to a crystal that really has none."], "caution": "Some of these results are doubtful; see the notes after them.", "structure": {"cell": {"a": 9.465, "b": 5.506, "c": 5.453, "beta": 123.67}, "sites": [["Tl", "4i", 0.2556, 0, 0.7795], ["Ni", "2a", 0, 0, 0], ["Ir", "2d", 0, 0.5, 0.5], ["O", "4i", 0.2625, 0, 0.3872], ["O", "8j", 0.0691, 0.2548, 0.8138]], "relaxed_in": "r²SCAN+U (U = 2.4 eV on Ni)", "starting_structure": "a calculated one from the Alexandria database"}, "values": {"band_gap_eV": 0.09, "gap_type": "indirect", "least_direct_gap_eV": 0.46, "band_gap_with_spin_orbit_eV": null, "sizes_of_the_largest_moments_within_atomic_spheres_μB": {"Ni": 1.71, "Ir": 0.47, "O": 0.11}}, "ground_state": {"method": "r²SCAN+U", "program": "dft", "energy_above_hull_meV_per_atom": 83, "band_gap_eV": 0.0, "band_gap_with_spin_orbit_eV": 0.0, "magnetic_order": "antiferromagnetic", "kind_of_order_is_decided_in_this_method": false}, "notes_on_the_results": {"notes": ["HSE06 can hold up moments and open a false gap in a compound of a 4d or 5d metal that is really a metal, as many ruthenates and molybdates are.", "The remaining notes are on the crystal's structure and ground state.", "The magnetic order is undecided, since the lowest states are too close to rank with confidence.", "The crystal comes out as a metal with its U, which suits insulators: a U favours moments, and an order of charges or orbitals that would open a gap can be missed.", "Spin–orbit coupling takes the ground state's density of states at the Fermi level from 0.10 to 0.13 per eV per atom."]}, "run_times": {"this_property": ["HSE06 single point with band energies, 3 runs (20 atoms, 75 k-points, spin-polarised): from 1.7 min to 2.1 min (both of those: bands at 8 k-points) on 16 vCPUs (Intel Xeon), summing to 5.7 min.", "PBEsol+U single point, 4 runs (20 atoms, 12 k-points, spin-polarised): 10 s each on 4 vCPUs (Intel Xeon), summing to 40 s.", "PBEsol+U search for the lowest filling of the orbitals (20 atoms, 12 k-points, spin-polarised, light settings): 77 s on 4 vCPUs (Intel Xeon).", "Together these used 1.7 vCPU-hours."]}}